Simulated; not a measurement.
{"formula": "NaCeBrCl4", "space_group": "C2/m", "property": "band gap", "method": {"name": "HSE06, without phonons or spin–orbit coupling, but for the values that name the coupling", "program": "dft", "known_error": "In our three tests on gaps that end in an empty f level, HSE06 without spin–orbit coupling lay 0 to 1.1 eV above the measured optical gap."}, "notes": ["The change that spin–orbit coupling makes to the gap is from HSE06 made self-consistent with it.", "Coordinates of k are in the reciprocal axes of the conventional cell."], "caution": "The crystal's structure or ground state is in some doubt; see the notes after the results.", "structure": {"cell": {"a": 12.148, "b": 8.646, "c": 8.724, "beta": 104.53}, "sites": [["Na", "4i", 0.1181, 0, 0.3781], ["Ce", "4i", 0.3396, 0, 0.8126], ["Br", "4i", 0.4184, 0, 0.1515], ["Cl", "4i", 0.1152, 0, 0.7012], ["Cl", "4i", 0.3461, 0, 0.5199], ["Cl", "8j", 0.1531, 0.2038, 0.1565]], "relaxed_in": "r²SCAN+rVV10", "starting_structure": "a calculated one from the Alexandria database"}, "values": {"band_gap_eV": 2.6, "gap_type": "indirect, but nearly direct", "valence_top_at": "zone-boundary point k = (0, 0, 0.5)", "conduction_bottom_at": "Γ", "least_direct_gap_eV": 2.63, "least_direct_gap_at": "zone-boundary point k = (0, 0, 0.5)", "band_gap_with_spin_orbit_eV": 2.45, "gap_type_with_spin_orbit": "direct", "valence_top_with_spin_orbit_at": "Γ", "least_direct_gap_with_spin_orbit_eV": 2.45}, "ground_state": {"method": "r²SCAN+rVV10", "program": "dft", "energy_above_hull_meV_per_atom": 102, "band_gap_eV": 1.48, "magnetic_order": "none"}, "notes_on_the_results": {"notes": ["The remaining notes are on the crystal's structure and ground state.", "The crystal's relaxation moved far from the starting structure."]}, "run_times": {"this_property": ["HSE06 single point with band energies (14 atoms, 36 k-points, bands at 5 k-points): 2.1 min on 32 vCPUs (Intel Xeon).", "HSE06 single point with band energies (14 atoms, 12 k-points, bands at 5 k-points): 1.9 min on 16 vCPUs (Intel Xeon).", "r²SCAN+SOC single point with band energies (14 atoms, 18 k-points, with a search for the band edges over many further k-points): 7 s on 16 vCPUs (AMD EPYC).", "HSE06+SOC single point with band energies (14 atoms, 12 k-points, bands at 1 k-point): 13 min on 16 vCPUs (Intel Xeon).", "r²SCAN single point, 2 runs (14 atoms): 25 s (24 k-points) and 25 s (84 k-points) on 4 vCPUs (Intel Xeon).", "r²SCAN single point with band energies (14 atoms, 24 k-points, bands at 62 k-points): 7 s on 16 vCPUs (AMD EPYC).", "r²SCAN single point with band energies (14 atoms, 24 k-points, bands at 21 k-points): 19 s on 4 vCPUs (Intel Xeon).", "Together these used 5.3 vCPU-hours."]}}